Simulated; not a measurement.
{"formula": "FeNi3Pd6", "space_group": "P2_1/m", "property": "relaxed structure and formation energy", "method": {"name": "r²SCAN", "program": "dft", "known_error": "On magnetic metals in our tests, it missed measured formation enthalpies by 0.08 eV per atom and volumes by 2% on average. Its competing phases and elements may have used any of our builds. Put on one zero, their energies agreed within 0.13 meV per atom in nine of ten, but about one magnetic run in fifty ended in another state."}, "notes": ["A learned potential took the relaxation's first steps, and DFT finished it. No distortion of lower symmetry was looked for, except any that an order of spins or orbitals brings, so the crystal may be unstable against one.", "The hull is built from a list of measured and predicted phases of these elements, in the same method. Most of those were relaxed by a learned potential and then loosely by DFT, which in a few left the potential's cell as it was.", "In our tests the cohesive energies of 22 transition metals missed by 0.4 eV per atom on average, and a compound carries its elements' errors in proportion.", "The states at the Fermi level are averaged over about 0.1 eV.", "A label such as Ni1 counts that element's sites, in the structure's order.", "The formation energy is relative to ferromagnetic bcc Fe, ferromagnetic fcc Ni and fcc Pd (ferromagnetic in r²SCAN, unlike the real metal; the moments lower that metal by about 10 meV per Pd atom).", "Our list of phases has no other structure of this formula, so none was compared.", "r²SCAN puts the magnetic metals Cr, Fe and Co too low in energy beside many of their compounds, so one that has been made can seem unstable, most of all where that element is among its competing phases. In our tests, the formation energies of CoSb, Co₂P, Zr₂Co, HfCo₂, FeGe, FeSi and Cr₃Si lay about 0.1 to 0.2 eV per atom above measured ones, but those of Pt's alloys with Cr or Fe (CrPt₃, FePt, FePt₃ and Fe₃Pt) lay about as far below.", "r²SCAN can give a metal moments that are too large, or that the real one lacks, and can choose the wrong order."], "structure": {"cell": {"a": 8.272, "b": 3.853, "c": 8.527, "beta": 92.26}, "sites": [["Fe", "2e", 0.0569, 0.25, 0.3923], ["Ni", "2e", 0.2535, 0.25, 0.9992], ["Ni", "2e", 0.4484, 0.25, 0.6027], ["Ni", "2e", 0.652, 0.25, 0.1953], ["Pd", "2e", 0.1527, 0.25, 0.6961], ["Pd", "2e", 0.3633, 0.25, 0.3065], ["Pd", "2e", 0.5425, 0.25, 0.9011], ["Pd", "2e", 0.7445, 0.25, 0.4913], ["Pd", "2e", 0.8466, 0.25, 0.7956], ["Pd", "2e", 0.9447, 0.25, 0.0999]], "relaxed_in": "r²SCAN", "before_relaxation": {"source": "a calculated one from the Alexandria database", "space_group": "P2_1/m", "cell": {"a": 8.399, "b": 3.86, "c": 8.593, "beta": 91.74}, "sites": [["Fe", "2e", 0.0539, 0.25, 0.3963], ["Ni", "2e", 0.2538, 0.25, 0.9994], ["Ni", "2e", 0.4499, 0.25, 0.6032], ["Ni", "2e", 0.6503, 0.25, 0.1949], ["Pd", "2e", 0.1529, 0.25, 0.6982], ["Pd", "2e", 0.3617, 0.25, 0.3078], ["Pd", "2e", 0.5442, 0.25, 0.8996], ["Pd", "2e", 0.7471, 0.25, 0.4923], ["Pd", "2e", 0.847, 0.25, 0.7957], ["Pd", "2e", 0.9435, 0.25, 0.1003]]}}, "values": {"formation_energy_eV_per_atom": -0.027, "energy_above_hull_meV_per_atom": 64, "cohesive_energy_eV_per_atom": 4.35, "band_gap_eV": 0.0, "states_at_fermi_level_per_eV_per_atom": 0.72, "unenhanced_sommerfeld_coefficient_mJ_per_K2_per_mol_of_atoms": 1.69, "density_g_per_cm3": 10.65, "volume_Å3_per_atom": 13.58, "magnetic_order": "ferromagnetic", "kind_of_order_is_decided_in_this_method": true, "net_moment_μB_per_formula_unit": 8.02, "dimensions_of_bonding": 3, "is_polar": false, "nearest_neighbours_Å": {"Ni–Pd": 2.56, "Fe–Pd": 2.63}, "neighbours": {"Fe": "10 Pd at 2.63 to 2.75 Å and 2 Fe at 2.85 Å [cuboctahedron]", "Ni1": "10 Pd at 2.56 to 2.75 Å and 2 Ni at 2.68 Å [cuboctahedron]", "Ni2 and Ni3": "8 Pd at 2.58 to 2.66 Å and 4 Ni at 2.68 to 2.76 Å [cuboctahedron]", "Pd1": "4 Ni (1 at 2.60, 2 at 2.66 and 1 at 2.68 Å), 5 Pd (2 at 2.66, 1 at 2.70 and 2 at 2.74 Å) and 3 Fe at 2.68 Å [cuboctahedron]", "Pd2": "5 Ni (2 at 2.58, 2 at 2.60 and 1 at 2.74 Å), 1 Fe at 2.67 Å and 6 Pd (2 at 2.71, 2 at 2.75 and 2 at 2.76 Å) [cuboctahedron]", "Pd3": "7 Ni at 2.56 to 2.68 Å and 5 Pd (2 at 2.67, 1 at 2.70 and 2 at 2.75 Å) [cuboctahedron]", "Pd4": "4 Ni (3 at 2.61 and 1 at 2.66 Å), 5 Pd (2 at 2.66, 1 at 2.70 and 2 at 2.76 Å) and 3 Fe (2 at 2.70 and 1 at 2.75 Å) [cuboctahedron]", "Pd5": "2 Fe at 2.65 Å, 8 Pd (1 at 2.69, 3 at 2.70 and 4 at 2.71 Å) and 2 Ni at 2.75 Å [cuboctahedron]", "Pd6": "4 Ni (1 at 2.58, 2 at 2.65 and 1 at 2.73 Å), 1 Fe at 2.63 Å and 7 Pd at 2.69 to 2.75 Å [cuboctahedron]"}, "shortest_distances_of_other_pairs_Å": {"Fe–Ni": 3.64}, "lowest_mixture_of_other_formulas": [{"formula": "FeNi2Pd6", "space_group": "Fmmm", "share_of_atoms": 0.9, "formation_energy_eV_per_atom": -0.102, "structure_is_from": "OQMD"}, {"formula": "Ni", "share_of_atoms": 0.1}], "energy_above_that_mixture_meV_per_atom": 64}, "run_times": {"relaxation_and_ground_state": ["The learned potential PET-OMat, first guess at the structure, which DFT may not use (20 atoms): 12 s on 4 vCPUs (AMD EPYC).", "r²SCAN single point (20 atoms, 36 k-points, spin-polarised): 1.7 min on 4 vCPUs (Intel Xeon).", "r²SCAN single point, 19 runs: from 15 s (20 atoms, 126 k-points, light settings) to 9.2 min (80 atoms, 90 k-points, spin-polarised) on 16 vCPUs, summing to 33 min.", "r²SCAN relaxation, 5 runs (spin-polarised): from 1.9 min (20 atoms, 150 k-points, 7 steps) to 4.6 min (80 atoms, 40 k-points, 5 steps) on 16 vCPUs (Intel Xeon), summing to 16 min.", "r²SCAN single point with band energies, 2 runs (20 atoms, 330 k-points, spin-polarised): 56 s (bands at 127 k-points) and 3.0 min (bands at 126 k-points) on 16 vCPUs.", "Together these used 14 vCPU-hours."]}}